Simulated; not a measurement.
{"formula": "SrSnCl4", "space_group": "I-4m2", "property": "electric field gradients and quadrupole couplings", "method": {"name": "r²SCAN+rVV10", "program": "our DFT code", "known_error": "In our tests on 74 crystals, 83 quadrupole couplings of various elements lay typically 10% from the measured ones, and within 25% four times in five, though small ones can be far off."}, "notes": ["The gradients are for atoms at rest. Vzz is the tensor's principal value of largest size. A coupling is the size of eQVzz/h, for the isotope's tabulated quadrupole moment Q (Stone, IAEA, INDC(NDS)-0833, 2021). A site's number counts its element's sites in the structure's order.", "Spin–orbit coupling is left out, which can move the gradients at and beside Sn. In our tests it moved some heavy elements' by next to nothing, and Bi's in Bi₂Se₃ by over half.", "The remaining notes are on the crystal's structure and ground state.", "The gap of a halide in r²SCAN+rVV10 is typically 25 to 35% too narrow, by our tests.", "With spin–orbit coupling a gap in r²SCAN+rVV10 is usually too narrow, so it needn't be nearer the real one than the gap without."], "structure": {"cell": {"a": 5.652, "c": 12.87}, "sites": [["Sr", "2a", 0, 0, 0], ["Sn", "2c", 0, 0.5, 0.25], ["Cl", "4e", 0, 0, 0.226], ["Cl", "4f", 0, 0.5, 0.0304]], "relaxed_in": "r²SCAN+rVV10", "starting_structure": "a calculated one from the Alexandria database"}, "values": {"sites": {"Sr": {"Vzz_1e21_V_per_m2": 0.35, "asymmetry": 0.0, "isotope": "87Sr", "quadrupole_coupling_size_MHz": 2.6, "highest_NQR_line_MHz": 0.433}, "Sn": {"Vzz_1e21_V_per_m2": -0.93, "asymmetry": 0.0}, "Cl1": {"Vzz_1e21_V_per_m2": 10.2, "asymmetry": 0.39, "Vzz_axis": "at right angles to c (towards a neighbouring Sn)", "isotope": "35Cl", "quadrupole_coupling_size_MHz": 20.1, "highest_NQR_line_MHz": 10.3}, "Cl2": {"Vzz_1e21_V_per_m2": -5.04, "asymmetry": 0.66, "Vzz_axis": "at right angles to c", "isotope": "35Cl", "quadrupole_coupling_size_MHz": 9.95, "highest_NQR_line_MHz": 5.32}}}, "ground_state": {"method": "r²SCAN+rVV10", "program": "our DFT code", "energy_above_hull_meV_per_atom": 112, "magnetic_order": "none"}, "repeats": [{"of": "a calculation of field gradients", "report": ["Electric field gradients at Cl, by VASP in r²SCAN+rVV10, for the crystal at rest. Vzz is the tensor's principal value of largest size, in 10²¹ V/m², and η its asymmetry. C_Q is the size of eQVzz/h, for ³⁵Cl, which has spin 3/2 and Q = −81.7 mb. Every atom is held where it was in our DFT code's calculation of the field gradients.", "Cl1: Vzz = +9.84 at right angles to c (towards a neighbouring Sn) and η = 0.39, so ³⁵Cl has C_Q = 19.4 MHz and its NQR line at 9.96 MHz.", "Cl2: Vzz = −4.77 at right angles to c and η = 0.72, so ³⁵Cl has C_Q = 9.43 MHz and its NQR line at 5.10 MHz.", "Of these sites Cl1 counts, since its gradient is the largest.", "Vzz at other sites: Sr +0.40, Sn −0.88.", "Spin–orbit coupling is left out, which can move the gradients at and beside Sn.", "In our tests in r²SCAN, gradients of over 10²¹ V/m² differed between the two codes by 2.5% in the median, and by 14% or more at one site in ten.", "The number of sites follows from the structure, which the repeat holds, so it isn't checked."]}], "notes_on_the_results": {"notes": ["By Löwdin's projections, Cl1's p orbital along the axis of Vzz holds 1.68 electrons, and the two across it 1.89 each on average; Cl2's p orbital along the axis of Vzz holds 1.89 electrons, and the two across it 1.79 each on average. These counts move charge from anions to cations, so they compare only between sites with like neighbours, and to about 0.03 electron. In our tests such counts followed large changes of a gradient, but not always those of about 10%."]}, "run_times": {"this_property": ["Our DFT code, r²SCAN+rVV10 single point with electric field gradients (6 atoms, 200 k-points): 8 s on 4 vCPUs (AMD EPYC).", "Our DFT code, r²SCAN+rVV10 single point (6 atoms, 200 k-points): 22 s on 4 vCPUs (Intel Xeon).", "Together these used 2.0 vCPU-minutes."]}}